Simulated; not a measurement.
{"formula": "Cs2PbCl4", "space_group": "I4/mmm", "property": "orbital make-up of the electronic states", "method": {"name": "r²SCAN+rVV10, with Löwdin's projections of the states", "program": "our DFT code", "known_error": "In our tests on 61 crystals, our DFT code and VASP agreed within 0.05 eV on a centre and 1 point on a share nine times in ten, but another choice of orbitals often changes a share by 10 to 60% of itself, and typically moves a centre by 0.1 eV, or by 0.3 for an early metal's d and 0.7 for a metal's p."}, "notes": ["Our DFT code projects the states on free atoms' orbitals, made orthogonal by Löwdin's method, and our own script averages over energy, so counts and shares are approximate.", "A shell's centre is the mean energy of the middle 80% of its filled states, over all its element's atoms, and its marks are the means around their 10% and 90% points. Its count includes its share of the bonds, so a formally empty shell has one too.", "Energies are from the valence-band top, and states are counted down to −17 eV. A shell may have gaps between its marks, so its centre is a mean and needn't be a level. Weight in a distant band can pull a mark far out, and the centre too.", "The shares of the highest filled and the lowest empty state are means over any states that are degenerate with them. Those within 0.3 eV can differ, since a flatter band nearby can outweigh that state.", "The rest of the states lies in shells that aren't named, such as most elements' outer s, or in no orbital, as between the atoms. Most metals' empty p shells aren't projected on, so their neighbours' counts and shares take in part of that weight.", "The empty d shell of Cs isn't projected on, so the other atoms' shares take in part of that weight.", "These states are calculated without spin–orbit coupling, which would split Cs 5p and Pb 6p.", "The remaining notes are on the crystal's structure and ground state.", "Without spin–orbit coupling, the gap in r²SCAN+rVV10 of a halide of Tl or Pb is typically about 10% too narrow.", "With spin–orbit coupling a gap in r²SCAN+rVV10 is usually too narrow, so it needn't be nearer the real one than the gap without."], "structure": {"cell": {"a": 5.591, "c": 17.233}, "sites": [["Cs", "4e", 0, 0, 0.3604], ["Pb", "2a", 0, 0, 0], ["Cl", "4c", 0, 0.5, 0], ["Cl", "4e", 0, 0, 0.1656]], "relaxed_in": "r²SCAN+rVV10", "starting_structure": "a calculated one, made by putting other elements into a structure from the Materials Project or the Crystallography Open Database and relaxing it with the learned potential PET-OMat"}, "values": {"filled_shells": {"Cs 5p": {"electrons_per_atom": 6.0, "centre_eV": -7.75, "lower_mark_eV": -7.8, "upper_mark_eV": -7.7}, "Pb 6s": {"electrons_per_atom": 1.9, "centre_eV": -6.45, "lower_mark_eV": -9.2, "upper_mark_eV": -0.9}, "Pb 6p": {"electrons_per_atom": 1.3, "centre_eV": null, "lower_mark_eV": null, "upper_mark_eV": -2.5}, "Cl 3p": {"electrons_per_atom": 5.6, "centre_eV": -2.44, "lower_mark_eV": -3.9, "upper_mark_eV": -1.6}}, "shares_within_0.3_eV_of_the_valence_band_top_percent": {"Cl 3p": 65, "Pb 6s": 30, "Pb 6p": 2, "the rest": 2}, "shares_within_0.3_eV_of_the_conduction_band_bottom_percent": {"Pb 6p": 79, "Cl 3p": 4, "the rest": 17}, "shares_of_the_highest_filled_state_percent": {"Cl 3p": 66, "Pb 6s": 32, "the rest": 1}, "shares_of_the_lowest_empty_state_percent": {"Pb 6p": 79, "Cl 3p": 2, "the rest": 19}}, "ground_state": {"method": "r²SCAN+rVV10", "program": "our DFT code", "energy_above_hull_meV_per_atom": 31, "magnetic_order": "none"}, "notes_on_the_results": {"notes": ["Part of Pb 6p lies far down, among the s bands, which pull its lower mark down to −15.1 eV, and can pull its centre too, which comes out at −5.65 eV, so neither is given as a value.", "The highest energy at which Cs 5p holds most of the states is −7.59 eV, with no empty range between that and the next filled states."]}, "run_times": {"this_property": ["Our DFT code, r²SCAN+rVV10 single point with density of states (7 atoms, 5×5×5 k-mesh, 11×11×11 k-mesh for the density of states): 15 s on 16 vCPUs (Intel Xeon)."]}}